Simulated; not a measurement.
{"formula": "InAlBi2", "space_group": "I-42d", "property": "surface energy and work function", "of": {"face": "(1 1 0)", "termination": "Bi, with InAl at 0.10 Å beneath it as cut"}, "method": {"name": "r²SCAN+rVV10 on a slab", "program": "dft", "known_error": "In our r²SCAN tests, work functions were 0.2 eV too low on average and up to 0.7 (37 faces of 16 crystals), and five elements' mean surface energies within 21% of measurement; compounds' are untested."}, "notes": ["The surface stress is rough: in our test on one face of a metal, it went from 0.8 to 1.9 N/m with the mesh and the thickness.", "The cut breaks 3.3 Al–Bi (2.75 Å) and 3.3 In–Bi (2.90 Å) bonds per nm², for the two new faces together.", "The slab is bare and stoichiometric. A learned potential (PET-OMat) chose its cut and starting positions, from which r²SCAN+rVV10 relaxed it. A reconstruction may have been missed, and no other thickness was tried.", "The values leave out spin–orbit coupling."], "caution": "Some of these results are doubtful; see the notes after them.", "values": {"surface_energy_J_per_m2": 0.5, "work_function_eV": null, "tensile_surface_stress_averaged_over_directions_N_per_m": 0.6, "outer_atoms_move_out_from_slab_middle_A": {"Bi": 0.32}}, "structure": {"cell": {"a": 6.528, "c": 13.021}, "sites": [["In", "4a", 0, 0, 0], ["Al", "4b", 0, 0, 0.5], ["Bi", "8d", 0.2706, 0.25, 0.125]], "relaxed_in": "r²SCAN+rVV10", "starting_structure": "a calculated one from the Alexandria database", "slab": {"atoms": 24, "thickness_A": 13.8, "surface_cell": {"a": 7.98, "b": 7.98, "gamma": 109.3}}}, "ground_state": {"method": "r²SCAN+rVV10", "program": "dft", "energy_above_hull_meV_per_atom": 13, "magnetic_order": "none"}, "notes_on_the_results": {"notes": ["The crystal has next to no gap, but the slab has one of 0.40 eV, and its Fermi level is taken at the middle of that. So its levels are unreliable, and aren't given as values.", "The remaining notes are on the crystal's structure and ground state.", "The ground state's bands, in r²SCAN+rVV10, touch or overlap only slightly, and that functional can close a real gap."]}, "run_times": {"this_property": ["The learned potential PET-OMat, first guess at the structure, which DFT may not use (8 atoms): 8 s on 4 vCPUs (Intel Xeon).", "The learned potential PET-OMat, screening and relaxations of candidate slabs, 4 runs (at most 112 atoms): from 44 s (1 face) to 3.7 min (13 faces) on 16 vCPUs, summing to 7.3 min.", "r²SCAN+rVV10 relaxation in a fixed cell, 5 runs (cell with vacuum): from 37 s (32 atoms, 18 k-points, 5 steps) to 4.7 min (32 atoms, 16 k-points, 17 steps) on 16 vCPUs, summing to 12 min.", "r²SCAN+rVV10 single point, 3 runs: from 76 s (8 atoms, 735 k-points) to 6.0 min (16 atoms, 432 k-points) on 4 vCPUs, summing to 9.3 min.", "r²SCAN+rVV10 single point, 6 runs: from 57 s (16 atoms, 360 k-points) to 6.0 min (48 atoms, 36 k-points, cell with vacuum) on 16 vCPUs (Intel Xeon), summing to 15 min.", "r²SCAN+rVV10 single point with band energies (24 atoms, 49 k-points, bands at 20 k-points, cell with vacuum): 2.8 min on 4 vCPUs (AMD EPYC 9R45).", "r²SCAN+rVV10 single point with band energies, 3 runs (cell with vacuum): from 80 s (32 atoms, 45 k-points, bands at 14 k-points) to 3.2 min (48 atoms, 36 k-points, bands at 14 k-points) on 16 vCPUs, summing to 6.0 min.", "Together these used 12 vCPU-hours.", "These runs were for 5 cuts of its faces together."]}}